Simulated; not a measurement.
{"formula": "Sn2MoF8", "space_group": "P-1", "property": "Mössbauer parameters", "of": {"nucleus": "119Sn"}, "method": {"name": "r²SCAN+rVV10", "program": "dft", "known_error": "In our tests its isomer shifts missed 27 measured ones by 0.12 mm/s on average, and its splittings were typically a quarter off, and too large for tin(II)."}, "notes": ["The parameters are for atoms at rest. Velocities are for the γ ray of 23.87 keV. They are calculated without the U, on the structure and in the magnetic order that r²SCAN+U+rVV10 gave. The splitting has the sign of eQVzz, for the excited level's tabulated quadrupole moment Q of −132 mb (Stone, IAEA, INDC(NDS)-0833, 2021).", "The hyperfine field rests on the calculated magnetic order, leaves out its orbital and dipolar parts, and isn't given as a value. At Sb in Pd₂MnSb it was 15% too large (Phys. Rev. C 13, OSTI 7362589).", "The isomer shift is against CaSnO₃ or SnO₂, from the density at the nucleus by a straight line that is fitted to the measured shifts of 27 sites. How well it ranks similar crystals hasn't been tested.", "Spin–orbit coupling is left out, which can move the gradients at and beside Sn. In our tests it moved some heavy elements' by next to nothing, and Bi's in Bi₂Se₃ by over half.", "The gradients are those of the magnetic state, whose order, uneven filling of the orbitals or slight distortion can give a site a gradient or an asymmetry that the structure's symmetry forbids.", "The remaining notes are on the crystal's structure and ground state.", "r²SCAN+U+rVV10 can choose the wrong magnetic order, or give one to a crystal that really has none.", "With a U, an order of the d orbitals can distort a crystal far more than it really does."], "caution": "The crystal's structure or ground state is in some doubt; see the notes after the results.", "values": {"sites": {"Sn": {"isomer_shift_mm_per_s": 3.78, "quadrupole_splitting_mm_per_s": 1.92, "Vzz_1e21_V_per_m2": -23.0, "asymmetry": 0.13, "Vzz_axis": "at 21° to its shortest bond (to F)", "contact_hyperfine_field_T": null}}}, "structure": {"cell": {"a": 5.09, "b": 5.304, "c": 6.807, "alpha": 74.56, "beta": 70.3, "gamma": 87.02}, "sites": [["Sn", "2i", 0.3154, 0.3974, 0.3339], ["Mo", "1a", 0, 0, 0], ["F", "2i", 0.1085, 0.7044, 0.5095], ["F", "2i", 0.1707, 0.6501, 0.0801], ["F", "2i", 0.2403, 0.1407, 0.1182], ["F", "2i", 0.2859, 0.0992, 0.7183]], "relaxed_in": "r²SCAN+U+rVV10 (U = 2.7 eV on Mo)", "starting_structure": "a calculated one from the Alexandria database"}, "ground_state": {"method": "r²SCAN+U+rVV10", "program": "dft", "energy_above_hull_meV_per_atom": 75, "magnetic_order": "ferromagnetic", "kind_of_order_is_decided_in_this_method": false}, "notes_on_the_results": {"notes": ["At Sn the calculation gives a contact hyperfine field of −2.3 T, counted as positive along the crystal's net spin moment.", "By Löwdin's projections, Sn's valence shell holds 1.80 s and 1.05 p electrons, of which the p orbital along the axis of Vzz holds 0.47 electrons, and the two across it 0.29 each on average. These counts move charge from anions to cations, so they compare only between sites with like neighbours, and to about 0.03 electron. In our tests an imbalance of under 0.2 electron followed the gradient poorly. In a few test crystals an s electron was worth about +3.6 mm/s of shift, and a p electron −0.4.", "The remaining notes are on the crystal's structure and ground state.", "The crystal's relaxation began in space group C2/m with 11 atoms in the primitive cell, and didn't keep that symmetry.", "Started from a learned potential's guess instead, DFT relaxes the crystal into another form, with space group P-1 and 14.43 Å³ per atom, which is 14 meV per atom lower, and which the energy above the hull doesn't count.", "The magnetic order is undecided, since the lowest states are too close to rank with confidence.", "The gap depends on the order: in r²SCAN+U+rVV10 and on the same k-points, another state, with opposed spins and no net moment, has a gap that is 0.16 eV wider.", "The electrons with a U may settle in several states, and this is the lowest that a search found in this cell.", "The gap in r²SCAN+U+rVV10 may be too narrow, but a U on Mo or W can also open a gap in a crystal that is really a metal."]}, "run_times": {"this_property": ["r²SCAN+rVV10 single point, 3 runs (11 atoms, spin-polarised): from 15 s (72 k-points) to 37 s (240 k-points) on 16 vCPUs (AMD EPYC), summing to 86 s.", "r²SCAN+rVV10 single point with electric field gradients (11 atoms, 240 k-points, spin-polarised): 31 s on 16 vCPUs (AMD EPYC).", "Together these used 31 vCPU-minutes."]}}